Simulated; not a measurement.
{"formula": "Sm3NS3", "space_group": "Pnma", "property": "electronic permittivity and Born charges", "method": {"name": "HSE06 perturbation theory, with the ions held, on the structure from r²SCAN", "program": "our DFT code", "known_error": "In our tests of HSE06 on 19 crystals without moments, the electronic permittivity was typically 2% from the measured one, and at worst 35% too low, but no tested crystal had 4f in the core."}, "notes": ["The indices and the reflectance, at normal incidence, hold well below the gap and above the vibrations, and the polarisability is by Clausius and Mossotti's relation. A single permittivity is a mean over directions, and the single index and the reflectance follow from the mean electronic permittivity. The principal indices are listed lowest first, and the birefringence is their spread.", "Tensors have x along a and y in the plane of a and b, and a Born tensor is that of the atom at its site's listed position, with a row for each direction of the field. An element's sites are numbered in the structure's order.", "The structure's stability wasn't tested in HSE06.", "The remaining notes are on the crystal's structure and ground state.", "Sm is calculated as trivalent, with its 4f electrons held in the core, so their moment and levels are left out. Its PAW file is pslibrary's, regenerated with an added f projector that was set by agreement with VASP.", "Sm's empty 4f level may really lie below the conduction band, and narrow the gap.", "The gap in r²SCAN is typically 20 to 30% too narrow, by our tests."], "caution": "Some of these results are doubtful; see the notes after them.", "values": {"electronic_permittivity": 6.19, "refractive_index": 2.49, "principal_refractive_indices": [2.467, 2.483, 2.515], "birefringence": 0.048, "reflectance_below_the_gap": 0.182, "electronic_polarisability_Å3_per_formula_unit": 23.7, "electronic_permittivity_tensor": [[6.17, 0, 0], [0, 6.33, 0], [0, 0, 6.08]], "born_charges_e": [{"site": "Sm1", "mean": 3.89, "tensor": [[3.76, 0, 0.08], [0, 4.38, 0], [-0.18, 0, 3.53]]}, {"site": "Sm2", "mean": 3.94, "tensor": [[3.48, 0, 0.4], [0, 3.93, 0], [0.2, 0, 4.41]]}, {"site": "Sm3", "mean": 3.85, "tensor": [[4.15, 0, 0.17], [0, 4.13, 0], [0.2, 0, 3.28]]}, {"site": "N", "mean": -3.73, "tensor": [[-3.37, 0, -0.1], [0, -3.9, 0], [0.13, 0, -3.91]]}, {"site": "S1", "mean": -2.73, "tensor": [[-3.07, 0, -0.04], [0, -2.68, 0], [-0.19, 0, -2.43]]}, {"site": "S2", "mean": -2.64, "tensor": [[-2.79, 0, 0.07], [0, -2.99, 0], [0.01, 0, -2.15]]}, {"site": "S3", "mean": -2.59, "tensor": [[-2.15, 0, -0.19], [0, -2.88, 0], [-0.38, 0, -2.72]]}]}, "structure": {"cell": {"a": 12.165, "b": 3.944, "c": 13.036}, "sites": [["Sm", "4c", 0.0456, 0.25, 0.1464], ["Sm", "4c", 0.0732, 0.25, 0.6298], ["Sm", "4c", 0.2154, 0.25, 0.863], ["N", "4c", 0.0396, 0.25, 0.7981], ["S", "4c", 0.0889, 0.25, 0.3959], ["S", "4c", 0.274, 0.25, 0.1935], ["S", "4c", 0.3655, 0.25, 0.4928]], "relaxed_in": "r²SCAN", "starting_structure": "a calculated one from the Materials Project"}, "ground_state": {"method": "r²SCAN", "program": "our DFT code", "energy_above_hull_meV_per_atom": 0, "magnetic_order_without_4f_moments": "none"}, "notes_on_the_results": {"notes": ["The field's k-mesh was a little too coarse. So HSE06's response is corrected by two thirds of the change that r²SCAN shows from that mesh to a converged one, since HSE06's electronic permittivity changed by about that share in our tests. Uncorrected, the mean electronic permittivity is 6.01."]}, "run_times": {"this_property": ["Our DFT code, HSE06 single point (28 atoms, 8 k-points): 2.2 min on 16 vCPUs (Intel Xeon).", "Our DFT code, HSE06 DFPT permittivity and Born charges with their ground state (28 atoms, 8 k-points): 26 min on 32 vCPUs (Intel Xeon).", "Our DFT code, r²SCAN DFPT permittivity and Born charges with their ground state, 2 runs (28 atoms): 78 s (8 k-points) and 14 min (24 k-points, 160-point k-mesh for the field's response in a reduced basis) on 16 vCPUs (Intel Xeon).", "Together these used 18 vCPU-hours."]}}